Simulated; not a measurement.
{"series": "desorption of a radical, as the crystal changes (reaction: C₂H₅* → C₂H₅(g); face: (111)B-2×2; cover of the other sites: none; other atom's group: nothing; at a surface As adatom)", "what_changes": "the crystal", "about": "These values are gathered from the members' own records, and the series may have further members that aren't given here. A pair of members is compared in the methods that have both. The methods disagree on it if two put it in opposite orders, each by more than any stated margin, and it's otherwise too close to tell if one is within that margin. Signs are counted likewise. A percentage is null where the mean size is within the margin. Agreement between methods doesn't show that they're right.", "quantities": [{"quantity": "the desorption energy, in eV", "methods_and_checks": ["Plane-wave PAW DFT on slabs in the DFT code, with no zero-point terms. A learned potential proposed the structures, r²SCAN+rVV10 converged them, and any other method is a single point on those. Too few measurements were found to check this sort of step. Against the measured barrier to methyl's desorption from GaAs(001), whose face and coverage needn't be ours, r²SCAN+rVV10 was 0.37 eV too low (19% of its size). On the same structures the error was 0.26 eV (13%) in HSE06-D3(BJ), 0.36 eV (18%) in rev-vdW-DF2, 0.74 eV (38%) in RPBE. RPBE has no dispersion term, so can put a state that dispersion binds, as it does a large adsorbed molecule, far too high. The methods' agreement is therefore also counted without it."], "members": [{"member": "GaAs", "r²SCAN+rVV10": 0.7, "HSE06-D3(BJ)": 0.79, "rev-vdW-DF2": 0.81, "RPBE": 0.44}, {"member": "InAs", "r²SCAN+rVV10": 0.84, "HSE06-D3(BJ)": 0.94, "rev-vdW-DF2": 0.94, "RPBE": 0.54}], "agreement": {"margin": 0.03, "all methods but RPBE": {"on_each_member's_sign": {"agree": 2, "disagree": 0}, "on_each_pair's_order": {"agree": 1, "disagree": 0}}, "all methods": {"on_each_member's_sign": {"agree": 2, "disagree": 0}, "on_each_pair's_order": {"agree": 1, "disagree": 0}}, "HSE06-D3(BJ) against r²SCAN+rVV10": {"on_each_member's_sign": {"agree": 2, "disagree": 0}, "on_each_pair's_order": {"agree": 1, "disagree": 0}, "mean_difference": 0.095, "mean_absolute_difference_as_percent_of_the_mean_size": 12.3, "mean_absolute_difference_in_changes_between_members_as_percent_of_their_mean_size": 7.1}, "rev-vdW-DF2 against r²SCAN+rVV10": {"on_each_member's_sign": {"agree": 2, "disagree": 0}, "on_each_pair's_order": {"agree": 1, "disagree": 0}, "mean_difference": 0.105, "mean_absolute_difference_as_percent_of_the_mean_size": 13.6, "mean_absolute_difference_in_changes_between_members_as_percent_of_their_mean_size": 7.1}, "RPBE against r²SCAN+rVV10": {"on_each_member's_sign": {"agree": 2, "disagree": 0}, "on_each_pair's_order": {"agree": 1, "disagree": 0}, "mean_difference": -0.28, "mean_absolute_difference_as_percent_of_the_mean_size": 36.4, "mean_absolute_difference_in_changes_between_members_as_percent_of_their_mean_size": 28.6}}}]}